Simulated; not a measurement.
{"formula": "CaCo2P2", "space_group": "P-3m1", "property": "electric field gradients and quadrupole couplings", "method": {"name": "r²SCAN", "program": "dft", "known_error": "In our tests on 74 crystals, 83 quadrupole couplings of various elements lay typically 10% from the measured ones, and within 25% four times in five, though small ones can be far off."}, "notes": ["The gradients are for atoms at rest. Vzz is the tensor's principal value of largest size. A coupling is the size of eQVzz/h, for the isotope's tabulated quadrupole moment Q (Stone, IAEA, INDC(NDS)-0833, 2021).", "The remaining notes are on the crystal's structure and ground state.", "r²SCAN puts the magnetic metals Cr, Fe and Co too low in energy beside many of their compounds, so one that has been made can seem unstable, most of all where that element is among its competing phases."], "caution": "Some of these results are doubtful; see the notes after them.", "values": {"sites": {"Ca": {"Vzz_1e21_V_per_m2": -0.96, "asymmetry": 0.0, "isotope": "43Ca", "quadrupole_coupling_size_MHz": 0.95, "highest_NQR_line_MHz": 0.204}, "Co": {"Vzz_1e21_V_per_m2": 2.21, "asymmetry": 0.0, "Vzz_axis": "along c (towards a neighbouring P)", "isotope": "59Co", "quadrupole_coupling_size_MHz": 22.4, "highest_NQR_line_MHz": 4.81}, "P": {"Vzz_1e21_V_per_m2": -0.21, "asymmetry": 0.0}}}, "structure": {"cell": {"a": 3.694, "c": 6.59}, "sites": [["Ca", "1a", 0, 0, 0], ["Co", "2d", "1/3", "2/3", 0.3748], ["P", "2d", "1/3", "2/3", 0.7031]], "relaxed_in": "r²SCAN", "starting_structure": "a calculated one from the Open Quantum Materials Database"}, "ground_state": {"method": "r²SCAN", "program": "dft", "energy_above_hull_meV_per_atom": 95, "magnetic_order": "none"}, "notes_on_the_results": {"notes": ["By Löwdin's projections, Co's d orbitals hold 7.99 electrons, and dxy + dx²−y² − (dxz + dyz)/2 − dz² is +0.08, with z along the axis of Vzz. These counts move charge from anions to cations, so they compare only between sites with like neighbours, and to about 0.03 electron. A positive imbalance makes Vzz more positive, but uneven p orbitals, which aren't counted, often outweigh it.", "At Ca and P, a coarser mesh of k-points may change the gradient by up to a quarter, or by 0.04 × 10²¹ V/m² where it is small.", "The remaining notes are on the crystal's structure and ground state.", "The crystal lies 95 meV per atom above another structure of this formula, one from the Materials Project in space group I4/mmm."]}, "run_times": {"this_property": ["r²SCAN single point with electric field gradients (5 atoms, 6,292 k-points): 17 s on 16 vCPUs (Intel Xeon).", "r²SCAN single point with electric field gradients (5 atoms, 2,890 k-points): 43 s on 4 vCPUs (Intel Xeon).", "r²SCAN single point (5 atoms, 1,352 k-points): 40 s on 4 vCPUs (Intel Xeon).", "Together these used 10 vCPU-minutes."]}}